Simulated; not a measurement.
{"formula": "Sc2RhGe", "space_group": "P2_1/m", "property": "Bader charges", "method": {"name": "r²SCAN, with Bader's analysis of the density", "program": "our DFT code", "known_error": "In our tests on over 100 crystals, our DFT code's and VASP's mean charges of an element differed by 0.01 e in the median, and by about 0.3 e at most, in perchlorates, where our DFT code's match a calculation with all the electrons."}, "notes": ["A Bader charge is not an oxidation state: in a salt it's usually smaller, and in an alloy it also counts how the atoms share the space.", "Our own script averages the atoms' charges, and gives any maximum of the density on a bond between two like atoms of a non-metal or metalloid to those atoms.", "Electrons between the atoms, as in an electride, count as an atom's unless the density has a maximum there."], "structure": {"cell": {"a": 5.478, "b": 4.375, "c": 6.604, "beta": 113.05}, "sites": [["Sc", "2e", 0.1888, 0.25, 0.4203], ["Sc", "2e", 0.2306, 0.25, 0.9083], ["Rh", "2e", 0.6465, 0.25, 0.3015], ["Ge", "2e", 0.6775, 0.25, 0.7954]], "relaxed_in": "r²SCAN", "starting_structure": "a calculated one from the Alexandria database"}, "values": {"mean_charges_e": {"Sc": 1.54, "Rh": -1.74, "Ge": -1.33}, "mean_basin_volumes_Å3": {"Sc": 11.3, "Rh": 25.5, "Ge": 24.8}}, "ground_state": {"method": "r²SCAN", "program": "our DFT code", "energy_above_hull_meV_per_atom": 81, "magnetic_order": "none"}, "run_times": {"this_property": ["Our DFT code, r²SCAN single point with Bader charges (8 atoms, 576 k-points): 7 s on 16 vCPUs (AMD EPYC)."]}}